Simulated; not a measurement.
{"formula": "Cu3Mn3Te2O16", "space_group": "Cm", "property": "relaxed structure and formation energy", "method": {"name": "r²SCAN+U (U = 1.7 eV on Mn)", "program": "dft", "known_error": "On oxides and halides with a U in our tests, it missed measured formation enthalpies by 0.03 eV per atom and volumes by 1% on average. Its competing phases and elements may have used any of our builds. Put on one zero, their energies agreed within 0.13 meV per atom in nine of ten, but about one magnetic run in fifty ended in another state."}, "notes": ["A learned potential took the relaxation's first steps, and DFT finished it. No distortion of lower symmetry was looked for, except any that an order of spins or orbitals brings, so the crystal may be unstable against one.", "The values with spin–orbit coupling rest on a further run, with no atom moved and the spins started along c. All the others leave it out.", "The hull is built from a list of measured and predicted phases of these elements, in the same method. Most of those were relaxed by a learned potential and then loosely by DFT, which in a few left the potential's cell as it was.", "The energies of the metals with a U, and of O₂, F₂ and Cl₂, each have a shift that is fitted to measured formation enthalpies.", "The states at the Fermi level are averaged over about 0.1 eV.", "A label such as Cu1 counts that element's sites, in the structure's order.", "The formation energy is relative to fcc Cu, Mn's fitted energy, trigonal Te and O₂'s fitted energy.", "r²SCAN binds monovalent Cu in oxides too weakly against divalent Cu and the metal, by about 0.1 eV for each Cu atom in our test against measurement. So it makes Cu₂O unstable against CuO and Cu, though the real one is stable.", "r²SCAN+U can choose the wrong magnetic order, or give one to a crystal that really has none."], "caution": "Some of these results are doubtful; see the notes after them.", "values": {"formation_energy_eV_per_atom": -1.195, "energy_above_hull_meV_per_atom": 83, "band_gap_eV": 0.0, "states_at_fermi_level_per_eV_per_atom": 0.18, "unenhanced_sommerfeld_coefficient_mJ_per_K2_per_mol_of_atoms": 0.42, "density_g_per_cm3": 5.4, "volume_Å3_per_atom": 11.11, "magnetic_order": "ferrimagnetic", "kind_of_order_is_decided_in_this_method": false, "net_moment_μB_per_formula_unit": 2.0, "formation_energy_with_spin_orbit_eV_per_atom": -1.189, "band_gap_with_spin_orbit_eV": 0.0, "states_at_fermi_level_with_spin_orbit_per_eV_per_atom": 0.18, "dimensions_of_bonding": 3, "is_polar": true, "nearest_neighbours_Å": {"Cu–O": 1.85, "Mn–O": 1.86, "Te–O": 1.87}, "neighbours": {"Cu1": "6 O (2 at 1.97, 2 at 2.00 and 2 at 2.03 Å) [CuO₆ octahedron, angles 79 to 103°]", "Cu2": "6 O (4 at 1.85 to 1.96 and 2 at 2.23 to 2.38 Å) [CuO₆ octahedron, uneven bonds, angles 76 to 102°]", "Mn1 and Mn2": "6 O at 1.86 to 1.98 Å [MnO₆ octahedron, angles 82 to 99°]", "Te1 and Te2": "6 O at 1.87 to 2.04 Å [TeO₆ octahedron, angles 77 to 100°]", "O1 and O6": "1 Te at 1.90 to 1.97 Å and 2 Cu at 1.94 to 1.96 Å", "O2 and O5": "2 Cu at 1.85 Å and 1 Mn at 1.88 to 1.89 Å", "O3 and O8": "2 Mn at 1.86 to 1.87 Å and 1 Cu at 1.97 Å", "O4 and O7": "2 Mn at 1.94 Å and 1 Te at 2.04 Å", "O9, O10 and O11": "1 Te at 1.87 to 2.00 Å, 1 Mn at 1.90 to 1.98 Å and 1 Cu at 2.00 to 2.23 Å", "O12": "1 Mn at 1.89 Å, 1 Te at 1.92 Å (Mn–O–Te 98°) and 1 Cu at 2.38 Å"}, "shortest_distances_of_other_pairs_Å": {"Cu–Cu": 2.8, "Mn–Mn": 2.82, "Cu–Mn": 2.89}, "lowest_mixture_of_other_formulas": [{"formula": "CuMnTeO6", "space_group": "P4_2nm", "share_of_atoms": 0.75, "formation_energy_eV_per_atom": -1.3, "structure_is_from": "Alexandria"}, {"formula": "MnO2", "space_group": "P4_2/mnm", "share_of_atoms": 0.125, "formation_energy_eV_per_atom": -1.836, "structure_is_from": "the Materials Project"}, {"formula": "Cu3O4", "space_group": "P2_1/c", "share_of_atoms": 0.097, "formation_energy_eV_per_atom": -0.753, "structure_is_by_analogy": true}, {"formula": "O2", "share_of_atoms": 0.028}], "energy_above_that_mixture_meV_per_atom": 83}, "structure": {"cell": {"a": 10.278, "b": 5.672, "c": 9.166, "beta": 93.89}, "sites": [["Cu", "2a", 0, 0, 0], ["Cu", "4b", 0.0877, 0.253, 0.4977], ["Mn", "2a", 0.3372, 0, 0.5029], ["Mn", "4b", 0.254, 0.2512, 0.9979], ["Te", "2a", 0.4951, 0, 0.773], ["Te", "2a", 0.8468, 0, 0.2771], ["O", "2a", 0.0157, 0, 0.3739], ["O", "2a", 0.1753, 0, 0.5858], ["O", "2a", 0.1784, 0, 0.0925], ["O", "2a", 0.3363, 0, 0.8942], ["O", "2a", 0.4951, 0, 0.4093], ["O", "2a", 0.6377, 0, 0.6403], ["O", "2a", 0.695, 0, 0.122], ["O", "2a", 0.8251, 0, 0.8972], ["O", "4b", 0.0821, 0.254, 0.8867], ["O", "4b", 0.2694, 0.2558, 0.3784], ["O", "4b", 0.4056, 0.2723, 0.128], ["O", "4b", 0.4047, 0.2201, 0.6426]], "relaxed_in": "r²SCAN+U (U = 1.7 eV on Mn)", "before_relaxation": {"source": "a calculated one from the Materials Project", "space_group": "Cm", "cell": {"a": 10.365, "b": 5.849, "c": 9.222, "beta": 92.77}, "sites": [["Cu", "2a", 0, 0, 0], ["Cu", "4b", 0.0856, 0.2525, 0.4975], ["Mn", "2a", 0.3363, 0, 0.5013], ["Mn", "4b", 0.2538, 0.2511, 0.9981], ["Te", "2a", 0.5012, 0, 0.7738], ["Te", "2a", 0.8395, 0, 0.279], ["O", "2a", 0.006, 0, 0.3811], ["O", "2a", 0.1719, 0, 0.5877], ["O", "2a", 0.1758, 0, 0.092], ["O", "2a", 0.3399, 0, 0.8923], ["O", "2a", 0.4957, 0, 0.4048], ["O", "2a", 0.6444, 0, 0.6368], ["O", "2a", 0.6895, 0, 0.1242], ["O", "2a", 0.8278, 0, 0.8983], ["O", "4b", 0.0847, 0.2533, 0.8844], ["O", "4b", 0.2598, 0.2554, 0.3827], ["O", "4b", 0.4026, 0.2728, 0.1338], ["O", "4b", 0.4133, 0.2178, 0.6384]]}}, "notes_on_the_results": {"notes": ["Through its 6 O, Cu1 shares edges with 4 Mn and 1 Te, and corners with 2 Te. Through its 6 O, Cu2 shares edges with 2 Cu, 2 Mn and 1 Te, and corners with 2 Te. Through its 6 O, Mn1 shares edges with 4 Cu and 1 Te, and corners with 2 Te. Through its 6 O, Mn2 shares edges with 2 Cu, 2 Mn and 1 Te, and corners with 2 Te. Through its 6 O, Te1 shares edges with 2 Cu and 1 Mn, and corners with 2 Cu and 4 Mn. Through its 6 O, Te2 shares edges with 1 Cu and 2 Mn, and corners with 4 Cu and 2 Mn.", "No other structure of this formula was found to lie lower.", "The magnetic order is undecided, since the lowest states are too close to rank with confidence.", "Occupations of the d shells' natural orbitals, out of 1 for each spin, with U = 1.7 eV on Mn: Mn1, majority 0.99 × 3, 0.50, 0.49 and minority 0.33, 0.31, 0.14, 0.12, 0.11; Mn2, majority 0.99 × 3, 0.52, 0.50 and minority 0.33, 0.29, 0.14, 0.11 × 2.", "The electrons with a U may settle in several states, and this is the lowest that a search found in this cell.", "The crystal comes out as a metal with its U, which suits insulators: a U favours moments, and an order of charges or orbitals that would open a gap can be missed."]}, "run_times": {"relaxation_and_ground_state": ["The learned potential PET-OMat, first guess at the structure, which DFT may not use (24 atoms): 11 s on 4 vCPUs (AMD EPYC).", "r²SCAN+U single point, 12 runs (24 atoms, spin-polarised): from 20 s (24 k-points, light settings) to 79 s (36 k-points) on 4 vCPUs, summing to 9.2 min.", "r²SCAN+U single point, 55 runs: from 16 s (24 atoms, 108 k-points, light settings) to 1.9 min (24 atoms, 360 k-points, spin-polarised) on 16 vCPUs (AMD EPYC), summing to 36 min.", "r²SCAN+U search for the lowest filling of the orbitals, 2 runs (24 atoms, 15 k-points, spin-polarised, light settings): 39 s to 2.8 min each on 4 vCPUs (AMD EPYC).", "r²SCAN+U relaxation, 3 runs (spin-polarised): from 98 s (24 atoms, 160 k-points, 7 steps) to 3.5 min (48 atoms, 80 k-points, 8 steps) on 16 vCPUs (AMD EPYC), summing to 6.9 min.", "r²SCAN+U single point with band energies, 2 runs (24 atoms, 384 k-points, spin-polarised): 2.1 min (bands at 75 k-points) and 2.8 min (bands at 242 k-points) on 16 vCPUs (AMD EPYC).", "r²SCAN+U single point with density of states (24 atoms, 75 k-points, 600-point k-mesh for the density of states, spin-polarised): 64 s on 16 vCPUs (AMD EPYC).", "r²SCAN+U+SOC single point with density of states (24 atoms, 75 k-points, 600-point k-mesh for the density of states): 2.9 min on 16 vCPUs (AMD EPYC).", "Together these used 15 vCPU-hours."]}}